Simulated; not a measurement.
{"formula": "Ti3Pd4Al", "space_group": "Pmma", "property": "magnetic ground state among collinear orders", "method": {"name": "r²SCAN", "program": "dft", "known_error": "On metals with no moment on V to Ni or in an f shell in our tests, it told rightly whether a magnet has a net moment or is an antiferromagnet in 4 of 7, gave moments to 7 of 18 that have no magnetic order, and made weak magnets' moments several times too large. Its competing phases and elements may have used any of our builds. Put on one zero, their energies agreed within 0.13 meV per atom in nine of ten, but about one magnetic run in fifty ended in another state."}, "notes": ["The moments are spins alone, and a site's is that within a sphere whose radius is about 0.4 of its atom's shortest bond.", "A label such as Ti1 counts that element's sites, in the structure's order.", "r²SCAN can give a metal moments that are too large, or that the real one lacks, and can choose the wrong order."], "caution": "Some of these results are doubtful; see the notes after them.", "values": {"magnetic_order": "antiferromagnetic", "kind_of_order_is_decided_in_this_method": false, "net_moment_μB_per_formula_unit": 0.0, "site_moments_μB": {"Ti1": [0.59, -0.59], "Ti2": [0.76, -0.76]}, "list_of_orders": [{"order": "the ground state's order (spins opposed in none of the Ti1–Ti2 pairs at 2.95 Å, all at 3.63 Å and all of the Ti1–Ti1 pairs at 5.70 Å)", "energy_meV_per_magnetic_atom": -0.6}, {"order": "parallel spins (0.5 to 0.8 μB on Ti)", "energy_meV_per_magnetic_atom": 0}, {"order": "spins opposed in none of the Ti2–Ti3 pairs at 2.85 Å, none of the Ti1–Ti2 pairs at 2.95 Å, all at 3.63 Å, all of the Ti1–Ti3 pairs at 4.62 Å and none of the Ti1–Ti1 pairs at 5.70 Å (0.4 to 0.7 μB on Ti)", "energy_meV_per_magnetic_atom": 1.5}]}, "structure": {"cell": {"a": 9.107, "b": 5.675, "c": 4.719}, "sites": [["Ti", "2a", 0, 0, 0], ["Ti", "2e", 0.25, 0, 0.3992], ["Ti", "2f", 0.25, 0.5, 0.3988], ["Pd", "4h", 0, 0.2524, 0.5], ["Pd", "4k", 0.25, 0.2522, 0.8863], ["Al", "2b", 0, 0.5, 0]], "relaxed_in": "r²SCAN", "starting_structure": "a calculated one from the Alexandria database"}, "ground_state": {"method": "r²SCAN", "program": "dft", "energy_above_hull_meV_per_atom": 42}, "notes_on_the_results": {"notes": ["By their coarse meshes of k-points, the list's energies can be several meV off.", "The magnetic order is undecided, since the lowest states are too close to rank with confidence. One of them has a net moment of 2.6 μB per formula unit, and the values are for another. Spins are parallel out to 2.96 Å, and opposed in all of the Ti1–Ti2 pairs at 3.64 Å and in none of the Ti1–Ti1 pairs at 4.55 Å.", "This is the lowest state found from 35 collinear starts. The list's distances and energies, per magnetic atom, are from rougher runs with fewer k-points, on the structure relaxed from parallel spins. With the two compared states relaxed and with the full k-points, this state lies 0.6 meV per magnetic atom below parallel spins. The list leaves out further states, from +3.7 up. The atoms that count as magnetic here are 2/3 of the Ti."]}}